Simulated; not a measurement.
{"material": "amorphous SiO₂/largely crystalline HfO₂ with an oxide layer of 75% La and 25% Sn", "family": "dipole layers between amorphous silica and largely crystalline hafnia", "design": {"dopant": "Sn", "codopant": "La", "share": 75}, "added_cations_1e14_per_cm2": {"La": 5.44, "Sn": 1.81}, "method": "Learned potentials made this structure. NEP89 quenched the two films, and PET-MAD relaxed them, and then, with every mass set to 25 u, melted the middle of the stack at 5000 K, held it at 3200 K for 4.5 ps, cooled it to 1400 K in 9 ps and then to 100 K, and relaxed it. r²SCAN at 500 eV (PAW, Γ point, dipole correction) then relaxed it for up to 12 steps, towards 0.12 eV/Å. Atoms tagged 0 stayed where the potentials put them, and those tagged 2 moved as one body. The undoped stacks' and crystalline oxides' values were calculated beforehand in the DFT code, with the same PAW files. A threshold shift is the vacuum step of a blank, which is the same stack with a layer of HfO₂, less this stack's.", "check_against_measurements": "This method missed its check: for six elements, differences between mean shifts were 0.32 V off, where 0.25 was allowed and predicting no change gives 0.44. That supports a large change's direction, and not its size. The other quantities are unchecked. No measured shift was compared for Sn.", "limits": "There is no silicon channel, gate metal or fixed charge, and the layer was put at the interface by hand. The potentials have no explicit long-range electrostatics. PET-MAD's energies favour large dipoles more than r²SCAN's do, so it probably exaggerates differences between layers. The slab's free faces can set its gap. The melt's height is fixed by an assumed volume for each oxide, which the added thickness mostly repeats.", "note": "This is one small glass. Its step scatters from glass to glass by 0.6 to 1.2 V, depending on the layer, so only the mean of many is a prediction. A state's shares are as the DFT code divides it among the atoms, and another division would give other shares.", "zero_of_the_shifts": "The blank only adds HfO₂ to HfO₂, which should shift nothing, yet its vacuum step lies 0.26 ± 0.05 V from that of the stack with no layer, for an unknown cause. So the zero of these shifts is unsure by about that much, and those from the blank were mostly more negative than the measured ones.", "threshold_shift_of_all_cells_V": {"mean": -0.511, "standard_error": 0.065, "cells": 123, "mean_from_the_stack_with_no_layer": -0.237}, "r2SCAN": {"vacuum_step_hafnia_less_silica_eV": -1.203, "slab_gap_eV": 3.724, "highest_filled_state_shares": {"Si": 0.0, "O": 0.95, "Hf": 0.04, "La": 0.0, "Sn": 0.0}, "lowest_empty_state_shares": {"Si": 0.01, "O": 0.55, "Hf": 0.12, "La": 0.08, "Sn": 0.25}, "threshold_shift_V": -0.638, "largest_force_left_eV_per_angstrom": 0.1, "dopants": {"La": {"effective_coordination_number": 4.75, "oxygen_bond_angstrom": 2.394, "share_of_its_oxygens_on_Si": 0.42, "share_of_its_oxygens_on_Hf": 0.42}, "Sn": {"effective_coordination_number": 4.44, "oxygen_bond_angstrom": 2.009, "share_of_its_oxygens_on_Si": 0.11, "share_of_its_oxygens_on_Hf": 0.67}}, "Si_O_Si_bridges": 44, "oxygens_on_one_Si": 8, "O_O_bonds": 0}, "structure_from_the_learned_potentials": {"cell_angstrom": [10.5, 10.5, 29.0], "elements": "Si O O O O Si Si O O O Si O Si O O Si Si O Si Si O O O O O O O Si O O Si O O O O O O O Si O Si Si O O Si O Si O O O O Si O O O O Si O O O Si O O Si O O Si O O Si Si Si O O O O Hf O O Hf Hf O O O O O Hf O O O O O Hf O O O Hf O O O O O O Hf O O Hf Hf Hf O O O O O Hf O O Hf Hf Hf O O Hf O O Hf O O O O Hf Hf O O Hf O Hf O Hf Hf O Hf Hf O O O O O O La O La O O O Sn La O O La O O La La Sn", "tags": "111110100100100011010101010011010011110010011010100100100001111001011011112111211211121112121122212211112122121221111112222221212122112222122222111111111111111111111", "positions_angstrom": [[6.894, 1.058, 12.112], [4.903, 6.761, 11.821], [1.001, 8.098, 10.872], [8.305, 0.211, 12.271], [6.484, 6.067, 10.045], [1.683, 9.349, 5.752], [10.072, 7.801, 10.098], [3.358, 4.165, 8.348], [4.925, 0.256, 5.51], [9.296, 9.256, 10.25], [9.61, 0.079, 5.937], [5.833, 0.377, 7.977], [3.607, 2.87, 11.263], [0.012, 7.313, 8.629], [5.95, 8.423, 5.181], [5.747, 9.278, 8.247], [8.262, 2.461, 9.838], [2.181, 3.401, 11.765], [7.364, 8.308, 6.025], [4.154, 0.047, 12.383], [2.105, 6.207, 7.596], [0.088, 1.25, 15.055], [8.967, 1.576, 5.759], [0.003, 9.528, 16.549], [4.511, 8.769, 7.301], [5.493, 8.556, 9.704], [7.072, 8.589, 7.608], [4.584, 9.181, 5.707], [8.298, 4.07, 10.091], [1.916, 7.078, 15.023], [1.116, 0.447, 8.058], [2.847, 1.566, 15.374], [8.209, 4.13, 6.449], [3.106, 8.949, 5.029], [6.887, 5.074, 12.692], [1.502, 5.801, 12.771], [9.502, 1.514, 10.36], [5.717, 10.426, 11.947], [8.014, 2.541, 6.681], [8.266, 6.064, 8.349], [5.304, 5.284, 12.459], [0.682, 6.831, 7.224], [0.907, 7.991, 6.146], [0.463, 10.41, 11.922], [5.179, 7.014, 10.224], [1.533, 2.036, 8.043], [9.501, 0.1, 11.182], [8.243, 2.182, 8.253], [1.56, 5.23, 10.102], [2.145, 10.183, 7.064], [6.48, 2.259, 6.273], [1.543, 9.631, 10.949], [10.131, 0.107, 7.494], [10.202, 5.732, 6.568], [3.982, 10.024, 13.874], [7.892, 6.78, 5.856], [8.597, 5.654, 6.799], [3.987, 2.076, 7.083], [8.492, 9.428, 5.617], [9.088, 6.632, 10.696], [1.16, 4.671, 11.643], [3.882, 6.456, 9.443], [6.998, 1.894, 10.702], [5.31, 1.259, 6.714], [0.48, 10.253, 5.058], [3.55, 2.143, 9.803], [3.064, 2.584, 8.281], [1.386, 10.345, 9.516], [4.712, 4.045, 11.482], [2.675, 5.5, 8.916], [1.065, 5.854, 14.366], [8.034, 5.664, 9.872], [2.013, 0.139, 18.281], [7.36, 4.785, 15.95], [1.991, 9.335, 22.157], [7.249, 0.513, 20.197], [7.268, 9.469, 18.667], [7.788, 9.644, 16.483], [8.989, 9.335, 22.155], [3.74, 9.32, 18.51], [2.017, 6.776, 19.838], [3.741, 9.008, 23.97], [7.256, 8.114, 20.16], [9.244, 5.622, 18.08], [0.289, 0.167, 20.281], [1.986, 1.362, 21.955], [0.184, 4.214, 18.584], [1.936, 5.352, 18.374], [3.756, 5.408, 20.31], [5.49, 4.083, 22.156], [5.761, 3.113, 18.533], [8.991, 4.087, 22.159], [5.551, 6.794, 19.801], [7.462, 1.873, 16.277], [3.739, 1.316, 23.91], [0.239, 6.568, 23.92], [3.741, 10.448, 22.439], [0.366, 2.719, 19.997], [7.24, 6.567, 23.915], [1.991, 4.086, 22.154], [0.242, 7.886, 20.068], [5.444, 0.257, 18.225], [3.755, 0.187, 20.241], [5.361, 1.519, 19.781], [0.242, 3.757, 23.969], [9.143, 0.384, 18.361], [5.49, 7.862, 23.545], [0.239, 10.45, 22.44], [9.144, 0.703, 16.362], [7.238, 3.757, 23.971], [0.155, 5.389, 20.317], [0.239, 9.01, 23.969], [8.988, 1.363, 21.959], [3.681, 2.692, 19.898], [3.777, 4.209, 18.47], [5.008, 5.808, 18.114], [1.957, 2.89, 17.977], [9.18, 1.588, 19.961], [8.935, 6.748, 19.838], [8.989, 7.863, 23.546], [8.991, 6.614, 21.961], [3.741, 6.566, 23.917], [5.489, 2.611, 23.545], [5.487, 1.362, 21.959], [0.239, 1.316, 23.912], [2.021, 1.523, 19.736], [7.238, 9.008, 23.97], [3.78, 7.94, 19.999], [5.488, 6.61, 21.962], [5.67, 8.301, 18.225], [8.99, 2.611, 23.545], [1.989, 7.864, 23.549], [6.211, 7.589, 15.355], [7.219, 5.572, 20.277], [0.24, 5.202, 22.446], [5.491, 9.333, 22.153], [3.741, 5.2, 22.444], [7.24, 1.315, 23.916], [0.324, 9.293, 18.586], [7.24, 5.198, 22.444], [1.988, 6.614, 21.964], [1.99, 2.611, 23.541], [7.241, 10.449, 22.442], [3.74, 3.757, 23.969], [1.984, 8.128, 18.259], [10.194, 4.135, 12.021], [6.707, 1.993, 13.404], [8.926, 8.22, 18.32], [1.475, 4.374, 14.997], [4.237, 6.431, 15.873], [3.06, 9.773, 11.457], [4.652, 2.88, 14.674], [9.921, 5.988, 14.57], [8.507, 3.206, 19.067], [3.912, 1.68, 12.358], [7.433, 3.523, 17.435], [8.602, 4.061, 13.621], [10.02, 2.978, 16.953], [4.035, 4.074, 16.452], [5.713, 9.751, 15.532], [4.548, 5.081, 13.886], [3.738, 9.052, 16.455], [8.389, 6.998, 16.171], [1.876, 9.69, 15.193], [1.31, 2.648, 15.984]]}, "structure_after_r2SCAN": {"cell_angstrom": [10.5, 10.5, 29.0], "elements": "Si O O O O Si Si O O O Si O Si O O Si Si O Si Si O O O O O O O Si O O Si O O O O O O O Si O Si Si O O Si O Si O O O O Si O O O O Si O O O Si O O Si O O Si O O Si Si Si O O O O Hf O O Hf Hf O O O O O Hf O O O O O Hf O O O Hf O O O O O O Hf O O Hf Hf Hf O O O O O Hf O O Hf Hf Hf O O Hf O O Hf O O O O Hf Hf O O Hf O Hf O Hf Hf O Hf Hf O O O O O O La O La O O O Sn La O O La O O La La Sn", "tags": "111110100100100011010101010011010011110010011010100100100001111001011011112111211211121112121122212211112122121221111112222221212122112222122222111111111111111111111", "positions_angstrom": [[6.937, 1.008, 12.075], [4.962, 6.75, 11.8], [1.011, 8.08, 10.871], [8.355, 0.186, 12.252], [6.47, 6.025, 9.99], [1.683, 9.349, 5.752], [10.078, 7.796, 10.097], [3.358, 4.165, 8.348], [4.925, 0.256, 5.51], [9.323, 9.26, 10.234], [9.61, 0.079, 5.937], [5.833, 0.377, 7.977], [3.648, 2.846, 11.219], [0.012, 7.313, 8.629], [5.95, 8.423, 5.181], [5.747, 9.278, 8.247], [8.3, 2.465, 9.833], [2.213, 3.363, 11.698], [7.364, 8.308, 6.025], [4.205, 0.02, 12.291], [2.105, 6.207, 7.596], [0.251, 1.248, 14.95], [8.967, 1.576, 5.759], [0.094, 9.513, 16.421], [4.511, 8.769, 7.301], [5.504, 8.544, 9.694], [7.072, 8.589, 7.608], [4.584, 9.181, 5.707], [8.337, 4.07, 10.071], [2.027, 7.072, 14.938], [1.116, 0.447, 8.058], [3.002, 1.558, 15.311], [8.209, 4.13, 6.449], [3.106, 8.949, 5.029], [6.945, 5.006, 12.586], [1.597, 5.774, 12.703], [9.545, 1.515, 10.346], [5.766, 10.384, 11.848], [8.014, 2.541, 6.681], [8.266, 6.064, 8.349], [5.365, 5.254, 12.384], [0.682, 6.831, 7.224], [0.907, 7.991, 6.146], [0.512, 10.4, 11.903], [5.192, 7.002, 10.2], [1.533, 2.036, 8.043], [9.553, 0.099, 11.163], [8.243, 2.182, 8.253], [1.546, 5.219, 10.069], [2.145, 10.183, 7.064], [6.48, 2.259, 6.273], [1.573, 9.608, 10.921], [10.131, 0.107, 7.494], [10.202, 5.732, 6.568], [4.042, 9.981, 13.773], [7.892, 6.78, 5.856], [8.597, 5.654, 6.799], [3.987, 2.076, 7.083], [8.492, 9.428, 5.617], [9.076, 6.642, 10.692], [1.205, 4.643, 11.602], [3.873, 6.459, 9.448], [7.045, 1.897, 10.707], [5.31, 1.259, 6.714], [0.48, 10.253, 5.058], [3.59, 2.111, 9.768], [3.064, 2.584, 8.281], [1.385, 10.324, 9.498], [4.741, 4.031, 11.414], [2.675, 5.5, 8.916], [1.17, 5.851, 14.293], [8.035, 5.657, 9.871], [2.142, 0.15, 18.104], [7.503, 4.838, 15.835], [2.135, 9.341, 22.008], [7.387, 0.522, 20.05], [7.399, 9.487, 18.535], [7.907, 9.701, 16.349], [9.133, 9.341, 22.007], [3.882, 9.327, 18.381], [2.153, 6.795, 19.696], [3.885, 9.015, 23.821], [7.408, 8.138, 20.034], [9.371, 5.61, 17.938], [0.437, 0.176, 20.131], [2.13, 1.369, 21.807], [0.344, 4.23, 18.453], [2.08, 5.373, 18.239], [3.895, 5.425, 20.168], [5.634, 4.09, 22.007], [5.902, 3.126, 18.4], [9.135, 4.093, 22.01], [5.695, 6.82, 19.668], [7.644, 1.974, 16.163], [3.883, 1.322, 23.761], [0.383, 6.574, 23.772], [3.885, 10.454, 22.29], [0.51, 2.725, 19.851], [7.384, 6.573, 23.766], [2.135, 4.093, 22.005], [0.366, 7.894, 19.926], [5.577, 0.279, 18.065], [3.896, 0.194, 20.087], [5.504, 1.526, 19.633], [0.386, 3.763, 23.82], [9.276, 0.388, 18.232], [5.634, 7.869, 23.397], [0.383, 10.456, 22.291], [9.28, 0.752, 16.246], [7.382, 3.764, 23.822], [0.292, 5.397, 20.17], [0.383, 9.017, 23.82], [9.132, 1.37, 21.81], [3.828, 2.691, 19.769], [3.926, 4.222, 18.365], [5.182, 5.81, 17.991], [2.118, 2.901, 17.864], [9.325, 1.605, 19.818], [9.068, 6.748, 19.691], [9.133, 7.87, 23.398], [9.135, 6.621, 21.813], [3.885, 6.573, 23.769], [5.633, 2.618, 23.396], [5.631, 1.368, 21.81], [0.383, 1.323, 23.763], [2.164, 1.529, 19.58], [7.382, 9.014, 23.821], [3.913, 7.952, 19.865], [5.632, 6.616, 21.813], [5.808, 8.316, 18.116], [9.134, 2.618, 23.396], [2.133, 7.87, 23.401], [6.357, 7.63, 15.219], [7.358, 5.579, 20.126], [0.384, 5.208, 22.298], [5.635, 9.34, 22.005], [3.885, 5.207, 22.296], [7.384, 1.322, 23.768], [0.447, 9.3, 18.455], [7.384, 5.205, 22.295], [2.132, 6.621, 21.816], [2.134, 2.618, 23.393], [7.385, 10.456, 22.294], [3.884, 3.764, 23.821], [2.114, 8.147, 18.13], [10.242, 4.125, 11.992], [6.718, 1.867, 13.409], [9.05, 8.22, 18.18], [1.528, 4.372, 14.934], [4.372, 6.46, 15.767], [3.108, 9.75, 11.368], [4.776, 2.873, 14.623], [10.03, 6.025, 14.471], [8.621, 3.224, 18.97], [3.97, 1.652, 12.297], [7.575, 3.602, 17.342], [8.68, 4.069, 13.613], [10.182, 2.91, 16.888], [4.131, 4.113, 16.353], [5.842, 9.783, 15.377], [4.63, 5.06, 13.816], [3.896, 9.024, 16.337], [8.525, 7.09, 16.031], [2.002, 9.693, 15.147], [1.461, 2.64, 15.888]]}, "run_times": ["melt and quench of 2 cells with the learned potential PET-MAD, 64 runs (165 atoms): 2,073 to 5,273 s each on 4 vCPUs (AMD EPYC, Intel Xeon).", "r²SCAN relaxation, 128 runs (165 atoms): 131 to 2,076 s each on 16 vCPUs (AMD EPYC, Intel Xeon).", "HSE06 single point, 4 runs (165 atoms): 405 to 463 s each on 16 vCPUs (AMD EPYC)."]}